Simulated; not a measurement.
{"material": "amorphous SiO₂/largely crystalline HfO₂ with an oxide layer of Al, at 3.6×10¹⁴ cations/cm²", "family": "thinner and thicker dipole layers between amorphous silica and largely crystalline hafnia", "design": {"dopant": "Al", "codopant": null, "share": 50, "cations": 4}, "added_cations_1e14_per_cm2": {"Al": 3.63}, "method": "Learned potentials made this structure. NEP89 quenched the two films, and PET-MAD relaxed them, and then, with every mass set to 25 u, melted the middle of the stack at 5000 K, held it at 3200 K for 4.5 ps, cooled it to 1400 K in 9 ps and then to 100 K, and relaxed it. r²SCAN at 500 eV (PAW, Γ point, dipole correction) then relaxed it for up to 12 steps, towards 0.12 eV/Å. Atoms tagged 0 stayed where the potentials put them, and those tagged 2 moved as one body. The undoped stacks' and crystalline oxides' values were calculated beforehand in the DFT code, with the same PAW files. A threshold shift is the vacuum step of a blank, which is the same stack with a layer of HfO₂, less this stack's. The blank's layer has as many cations as this one. What HSE06 adds to the blank is taken from a blank with eight. No cell was tested for whether bonds still join the silica to the hafnia.", "check_against_measurements": "At this dose the method failed its check. With La, Al and Y, mean shifts from the blank were 0.165 V off, where predicting no shift gives 0.166, though the three came out in the measured order. From the stack with no layer, which wasn't the check's zero, they were 0.05 V off. The measured values were interpolated or scaled from other doses, and the other elements and quantities are unchecked at this one. Measured with Al alone, in other stacks: +40 mV for each 10¹⁴/cm² (Suarez-Segovia et al., IEEE Electron Device Letters), and +0.12 V for 0.56 nm of its oxide (Zheng et al., IEEE Transactions on Electron Devices, 2022).", "limits": "There is no silicon channel, gate metal or fixed charge, and the layer was put at the interface by hand. The potentials have no explicit long-range electrostatics. PET-MAD's energies favour large dipoles more than r²SCAN's do, so it probably exaggerates differences between layers. The slab's free faces can set its gap. The melt's height is fixed by an assumed volume for each oxide, which the added thickness mostly repeats.", "note": "This is one small glass. Its step scatters from glass to glass by 0.6 to 1.2 V, depending on the layer, so only the mean of many is a prediction. A state's shares are as the DFT code divides it among the atoms, and another division would give other shares.", "zero_of_the_shifts": "The blank only adds HfO₂ to HfO₂, which should shift nothing, yet its vacuum step lies 0.21 ± 0.05 V from that of the stack with no layer, for an unknown cause. So the zero of these shifts is unsure by about that much, and those from the blank were mostly more negative than the measured ones.", "threshold_shift_of_all_cells_V": {"mean": 0.254, "standard_error": 0.081, "cells": 128, "mean_from_the_stack_with_no_layer": 0.468}, "r2SCAN": {"vacuum_step_hafnia_less_silica_eV": -0.405, "slab_gap_eV": 3.057, "highest_filled_state_shares": {"O": 0.94, "Si": 0.02, "Hf": 0.03, "Al": 0.02}, "lowest_empty_state_shares": {"O": 0.52, "Si": 0.48, "Hf": 0.0, "Al": 0.0}, "threshold_shift_V": -1.477, "largest_force_left_eV_per_angstrom": 0.343, "dopants": {"Al": {"effective_coordination_number": 4.14, "oxygen_bond_angstrom": 1.781, "share_of_its_oxygens_on_Si": 0.62, "share_of_its_oxygens_on_Hf": 0.5}}, "Si_O_Si_bridges": 37, "oxygens_on_one_Si": 21, "O_O_bonds": 0}, "structure_from_the_learned_potentials": {"cell_angstrom": [10.5, 10.5, 28.0], "elements": "O O Si O O O O Si O O O Si O O O Si O Si Si O O O O O O O Si O Si Si O O O Si O O Si O Si O Si O O O O Si O O Si O Si O O O O Si O O Si O O Si Si O O Si Si O Si Si O O O Hf O Hf O Hf Hf Hf Hf Hf O O O O O Hf O O O O O O O Hf O Hf O Hf O Hf O O Hf O Hf O Hf O O O Hf O O O O Hf O O O O O Hf O Hf Hf O O O Hf O Hf O O O O Hf O Hf O O O O O Al Al O O O O Al Al O", "tags": "0111011001111001111101001101100101010000011001100000110001111011000011011112221212222212111212112221222111221211112221221212112112111111222221211111111111", "positions_angstrom": [[8.967, 6.445, 8.405], [1.484, 0.286, 14.692], [9.007, 3.864, 11.599], [5.122, 6.783, 9.926], [9.405, 0.626, 8.291], [7.556, 3.696, 12.2], [9.031, 4.984, 10.426], [9.169, 3.607, 6.536], [5.308, 5.463, 5.577], [6.994, 1.441, 14.057], [10.227, 8.882, 15.304], [6.678, 7.921, 13.705], [5.727, 9.232, 10.707], [7.286, 8.563, 8.169], [1.901, 3.538, 7.818], [0.612, 2.122, 11.048], [1.053, 1.898, 12.535], [2.028, 4.304, 9.223], [10.112, 10.335, 9.45], [3.159, 9.642, 10.118], [4.008, 9.13, 7.658], [3.583, 4.767, 9.418], [6.119, 5.39, 8.01], [0.86, 5.498, 9.078], [7.714, 9.666, 15.559], [4.508, 0.657, 11.988], [3.455, 10.267, 8.653], [5.021, 2.898, 13.35], [4.589, 10.387, 10.633], [6.698, 5.622, 6.458], [3.082, 10.198, 5.496], [0.65, 0.556, 10.339], [2.336, 0.606, 7.829], [2.569, 0.55, 15.761], [7.866, 4.524, 6.111], [9.54, 2.464, 10.842], [9.377, 0.523, 6.664], [7.292, 7.122, 6.102], [1.704, 3.716, 6.215], [3.676, 7.601, 5.362], [1.979, 0.696, 6.234], [8.206, 8.43, 13.446], [6.11, 7.147, 12.383], [3.804, 6.419, 7.542], [4.608, 0.813, 9.176], [0.972, 6.044, 15.947], [4.032, 0.809, 15.265], [8.884, 2.026, 6.212], [8.414, 7.812, 9.079], [9.402, 3.874, 8.121], [4.685, 5.792, 8.733], [0.396, 0.261, 6.087], [1.58, 3.165, 10.284], [0.39, 2.875, 14.931], [2.661, 4.949, 5.652], [9.754, 5.168, 9.026], [0.123, 4.007, 5.854], [10.147, 4.252, 12.614], [3.92, 3.985, 13.84], [0.972, 5.694, 14.444], [7.67, 7.523, 10.443], [7.172, 8.71, 6.535], [6.007, 5.399, 15.196], [9.435, 0.302, 13.719], [8.358, 9.813, 6.166], [4.127, 9.036, 6.041], [3.829, 6.07, 5.959], [2.122, 2.226, 5.659], [6.106, 7.658, 10.868], [8.945, 9.484, 14.492], [5.762, 9.239, 5.869], [9.708, 8.82, 9.49], [7.023, 4.1, 15.075], [7.442, 3.223, 17.232], [1.972, 7.164, 16.647], [3.816, 9.515, 21.103], [0.315, 5.634, 22.583], [2.063, 1.679, 22.206], [5.318, 0.561, 13.806], [7.312, 4.271, 21.113], [5.533, 6.125, 18.474], [2.065, 6.931, 22.211], [9.054, 5.681, 20.631], [7.316, 8.079, 22.638], [9.052, 0.43, 20.62], [0.314, 8.077, 22.634], [5.355, 10.004, 17.141], [0.314, 4.268, 21.108], [7.149, 9.84, 18.978], [10.049, 6.608, 16.584], [3.767, 1.894, 18.768], [5.567, 8.401, 20.822], [4.828, 5.347, 14.103], [2.063, 5.68, 20.628], [0.352, 7.148, 18.83], [0.379, 8.54, 17.129], [7.312, 2.826, 22.636], [7.314, 9.517, 21.103], [9.061, 3.155, 20.819], [9.213, 5.868, 18.447], [9.063, 8.401, 20.819], [0.313, 9.516, 21.105], [7.308, 0.384, 22.577], [9.127, 4.37, 17.05], [7.053, 8.781, 17.172], [3.781, 9.844, 19.066], [9.06, 1.68, 22.205], [5.562, 3.154, 20.822], [2.103, 0.669, 18.62], [5.565, 5.683, 20.63], [3.465, 3.602, 15.347], [7.474, 6.994, 18.25], [0.184, 3.073, 17.0], [1.555, 4.752, 16.876], [3.816, 0.381, 22.576], [2.066, 3.151, 20.816], [0.314, 2.824, 22.629], [9.07, 0.572, 18.507], [5.561, 0.431, 20.618], [3.814, 8.076, 22.634], [7.396, 1.815, 18.742], [2.064, 8.401, 20.819], [7.229, 4.523, 18.863], [5.566, 6.93, 22.216], [5.596, 2.36, 17.057], [3.871, 3.302, 17.198], [5.562, 1.677, 22.206], [2.478, 9.788, 16.917], [3.644, 7.218, 18.738], [0.306, 0.384, 22.576], [5.562, 0.845, 18.577], [5.475, 5.03, 16.747], [2.017, 6.005, 18.588], [0.561, 9.804, 18.898], [0.324, 4.52, 19.013], [0.33, 1.788, 18.595], [7.311, 5.634, 22.593], [9.063, 6.931, 22.215], [3.811, 2.823, 22.636], [3.814, 4.268, 21.11], [2.061, 0.428, 20.623], [3.791, 4.638, 18.788], [3.814, 5.633, 22.585], [2.162, 1.827, 16.803], [6.738, 6.84, 14.978], [6.778, 3.083, 13.592], [0.992, 4.126, 13.656], [5.623, 9.111, 13.949], [8.989, 1.849, 16.836], [2.608, 4.138, 12.97], [5.321, 7.627, 17.122], [0.297, 1.311, 13.986], [4.017, 8.736, 17.668], [9.068, 9.268, 17.626]]}, "structure_after_r2SCAN": {"cell_angstrom": [10.5, 10.5, 28.0], "elements": "O O Si O O O O Si O O O Si O O O Si O Si Si O O O O O O O Si O Si Si O O O Si O O Si O Si O Si O O O O Si O O Si O Si O O O O Si O O Si O O Si Si O O Si Si O Si Si O O O Hf O Hf O Hf Hf Hf Hf Hf O O O O O Hf O O O O O O O Hf O Hf O Hf O Hf O O Hf O Hf O Hf O O O Hf O O O O Hf O O O O O Hf O Hf Hf O O O Hf O Hf O O O O Hf O Hf O O O O O Al Al O O O O Al Al O", "tags": "0111011001111001111101001101100101010000011001100000110001111011000011011112221212222212111212112221222111221211112221221212112112111111222221211111111111", "positions_angstrom": [[8.967, 6.445, 8.405], [1.005, 0.745, 15.548], [9.122, 4.054, 11.763], [5.118, 6.804, 9.931], [9.405, 0.626, 8.291], [7.754, 3.965, 12.558], [9.031, 4.98, 10.434], [9.169, 3.607, 6.536], [5.308, 5.463, 5.577], [6.871, 1.708, 14.246], [10.088, 9.061, 15.333], [6.616, 8.27, 13.711], [5.723, 9.302, 10.663], [7.286, 8.563, 8.169], [1.901, 3.538, 7.818], [0.642, 2.15, 11.238], [1.155, 1.851, 12.71], [2.016, 4.281, 9.247], [10.065, 10.365, 9.5], [3.156, 9.71, 10.153], [4.008, 9.13, 7.658], [3.574, 4.764, 9.412], [6.119, 5.39, 8.01], [0.86, 5.498, 9.078], [7.627, 9.881, 15.654], [4.611, 0.88, 11.919], [3.455, 10.267, 8.653], [5.028, 3.287, 13.549], [4.601, 10.472, 10.639], [6.698, 5.622, 6.458], [3.082, 10.198, 5.496], [0.529, 0.617, 10.446], [2.336, 0.606, 7.829], [2.468, 1.028, 16.119], [7.866, 4.524, 6.111], [9.584, 2.572, 11.161], [9.377, 0.523, 6.664], [7.292, 7.122, 6.102], [1.704, 3.716, 6.215], [3.676, 7.601, 5.362], [1.979, 0.696, 6.234], [8.116, 8.849, 13.406], [6.082, 7.381, 12.432], [3.804, 6.419, 7.542], [4.608, 0.813, 9.176], [0.988, 6.537, 16.259], [3.708, 1.055, 15.162], [8.884, 2.026, 6.212], [8.414, 7.812, 9.079], [9.402, 3.874, 8.121], [4.685, 5.792, 8.733], [0.396, 0.261, 6.087], [1.579, 3.152, 10.343], [0.352, 3.28, 14.974], [2.661, 4.949, 5.652], [9.754, 5.168, 9.026], [0.123, 4.007, 5.854], [10.376, 4.581, 12.569], [3.955, 4.362, 14.136], [0.845, 6.055, 14.785], [7.645, 7.536, 10.437], [7.172, 8.71, 6.535], [6.073, 5.853, 15.392], [9.368, 0.644, 13.892], [8.358, 9.813, 6.166], [4.127, 9.036, 6.041], [3.829, 6.07, 5.959], [2.122, 2.226, 5.659], [6.085, 7.73, 10.868], [8.842, 9.78, 14.564], [5.762, 9.239, 5.869], [9.696, 8.836, 9.476], [7.018, 4.49, 15.31], [7.384, 4.007, 17.602], [1.979, 7.718, 16.82], [3.858, 10.408, 21.474], [0.356, 6.527, 22.954], [2.105, 2.572, 22.577], [5.193, 0.898, 13.833], [7.353, 5.164, 21.484], [5.604, 6.871, 18.761], [2.106, 7.824, 22.582], [9.096, 6.574, 21.002], [7.358, 8.972, 23.009], [9.094, 1.324, 20.991], [0.356, 8.97, 23.004], [5.407, 10.799, 17.476], [0.355, 5.161, 21.479], [7.274, 10.664, 19.3], [10.091, 7.158, 16.909], [3.698, 2.675, 19.169], [5.609, 9.294, 21.193], [4.831, 5.742, 14.372], [2.105, 6.573, 20.998], [0.387, 8.05, 18.992], [0.346, 9.207, 17.148], [7.353, 3.719, 23.006], [7.355, 10.41, 21.474], [9.102, 4.048, 21.19], [9.267, 6.6, 18.79], [9.105, 9.294, 21.19], [0.354, 10.409, 21.475], [7.35, 1.277, 22.948], [9.191, 4.978, 17.463], [7.11, 9.552, 17.479], [3.855, 10.654, 19.42], [9.101, 2.574, 22.576], [5.604, 4.048, 21.192], [2.081, 1.356, 18.981], [5.607, 6.576, 21.0], [3.573, 4.026, 15.665], [7.563, 7.818, 18.544], [0.087, 3.595, 17.023], [1.574, 5.26, 17.217], [3.857, 1.274, 22.947], [2.107, 4.045, 21.187], [0.356, 3.717, 22.999], [9.11, 1.339, 18.834], [5.603, 1.325, 20.988], [3.856, 8.969, 23.004], [7.414, 2.643, 19.095], [2.106, 9.294, 21.19], [7.265, 5.377, 19.226], [5.607, 7.823, 22.587], [5.516, 3.139, 17.489], [3.725, 3.993, 17.596], [5.604, 2.57, 22.577], [2.521, 10.334, 17.326], [3.662, 8.021, 19.048], [0.348, 1.277, 22.947], [5.57, 1.648, 18.942], [5.751, 5.735, 17.023], [2.016, 6.827, 18.92], [0.464, 10.674, 19.322], [0.394, 5.496, 19.45], [0.362, 2.603, 18.742], [7.352, 6.527, 22.964], [9.104, 7.825, 22.586], [3.852, 3.717, 23.006], [3.856, 5.161, 21.481], [2.103, 1.322, 20.994], [3.853, 5.467, 19.064], [3.856, 6.527, 22.956], [2.277, 2.372, 17.09], [6.771, 7.247, 15.0], [6.801, 3.388, 13.868], [0.992, 4.603, 13.849], [5.54, 9.456, 13.915], [8.874, 2.515, 17.072], [2.625, 4.498, 13.283], [5.386, 8.381, 17.435], [0.245, 1.616, 14.2], [4.102, 9.498, 18.046], [9.165, 10.193, 17.661]]}, "run_times": ["melt and quench of 2 cells with the learned potential PET-MAD, 64 runs (154 atoms): 1,910 to 7,190 s each on 4 vCPUs (AMD EPYC, Intel Xeon).", "r²SCAN relaxation, 128 runs (154 atoms): 103 to 840 s each on 16 vCPUs (AMD EPYC, Intel Xeon).", "HSE06 single point, 4 runs (154 atoms): 361 to 595 s each on 16 vCPUs (AMD EPYC)."]}